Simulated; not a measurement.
{"formula": "La4RuRh", "space_group": "C2/c", "property": "plasma frequency and Fermi velocity", "method": {"name": "r²SCAN", "program": "The DFT code and BoltzTraP2 26.3.1", "known_error": "In our tests on 28 metals, its plasma frequencies missed the measured ones by 13% in the median and were mostly too high, most of all in the magnets Fe and FeSn, at 1.7 and 2.6 times the measured."}, "notes": ["BoltzTraP2 interpolated the bands from 438 irreducible k-points. The sums over the Fermi surface are at 300 K, without spin–orbit coupling. The plasma frequency is Drude's, unscreened. All electrons are taken to have one mean free path λ, which isn't calculated. Correlations that make electrons heavier are left out."], "values": {"plasma_frequency_eV": 2.9, "rms_fermi_velocity_1e5_m_per_s": 3.41, "resistivity_times_mean_free_path_1e-16_ohm_m2": 21.4, "lowest_plasma_frequency_eV": 1.96, "highest_plasma_frequency_eV": 3.36, "resistivity_times_mean_free_path_along_best_axis_1e-16_ohm_m2": 16.5, "resistivity_times_mean_free_path_along_worst_axis_1e-16_ohm_m2": 41.7}, "structure": {"cell": {"a": 8.54, "b": 15.541, "c": 7.056, "beta": 127.18}, "sites": [["La", "8f", 0.2362, 0.1973, 0.2386], ["La", "8f", 0.2511, 0.0512, 0.7466], ["Ru", "4e", 0, 0.0948, 0.25], ["Rh", "4e", 0, 0.5858, 0.25]], "relaxed_in": "r²SCAN", "starting_structure": "a calculated one from the Alexandria database"}, "ground_state": {"method": "r²SCAN", "program": "dft", "energy_above_hull_meV_per_atom": 24, "magnetic_order": "none"}, "notes_on_the_results": {"notes": ["The plasma frequency is 3.36 eV along a, 3.18 normal to the ab plane and 1.96 along b, with a root mean square of 2.90. On their own k-mesh, these sums have 0.86 states per eV and atom at the Fermi level.", "The resistivity times λ is 16.5 × 10⁻¹⁶ Ω m² at 2° from a, 18.0 at 2° from the normal to the ab plane and 41.7 along b, with a harmonic mean of 21.4."]}, "run_times": {"this_property": ["r²SCAN single point with band energies, 5 runs (12 atoms, 128 k-points): from 27 s (bands at 63 k-points) to 81 s (bands at 320 k-points) on 16 vCPUs, summing to 3.9 min.", "BoltzTraP2, band interpolation and Boltzmann transport, 3 runs (12 atoms, 9 bands): from 3 s (63 irreducible k-points) to 4 s (438 irreducible k-points) on 4 vCPUs (AMD EPYC), summing to 10 s.", "Together these used 63 vCPU-minutes."]}}